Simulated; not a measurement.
{"series": "Hf on Si's site in β-Si3N4, at each charge, as a scatterer of heat", "what_changes": "the charge", "about": "These values are gathered from the members' own records, and the series may have further members that aren't given here. A pair of members is compared in the methods that have both. The methods disagree on it if two put it in opposite orders, each by more than any stated margin, and it's otherwise too close to tell if one is within that margin. Signs are counted likewise. A percentage is null where the mean size is within the margin. Agreement between methods doesn't show that they're right.", "quantities": [{"quantity": "the thermal resistivity that 1e20 defects per cm³ add at 300 K, in m K/kW", "methods_and_checks": ["Each value is from VASP's force constants in that method, our T-matrix for one defect, and phono3py's Boltzmann equation, with our own sum over the three lowest branches. HSE06 and PBEsol take part of their force constants from r²SCAN, so the three aren't independent. Scattering by free carriers is left out, and for dopants that give them the measured added resistivity is typically four times r²SCAN's. For other impurities r²SCAN's is typically off by a factor of 1.6, either way. Both missed our pass mark of 1.5. Defects nearly always lower the conductivity, so the tally of signs says little here."], "members": [{"member": "a charge of 0", "note": "Our conductivity of pure β-Si3N4 is 1.5 to 2 times the measured one.", "r²SCAN": 11.2, "HSE06": 11.2, "PBEsol": 12.8}, {"member": "a charge of −2", "note": "Our conductivity of pure β-Si3N4 is 1.5 to 2 times the measured one.", "r²SCAN": 14.0, "HSE06": 13.9, "PBEsol": 16.0}], "agreement": {"all methods": {"on_each_member's_sign": {"agree": 2, "disagree": 0}, "on_each_pair's_order": {"agree": 1, "disagree": 0}}, "HSE06 against r²SCAN": {"on_each_member's_sign": {"agree": 2, "disagree": 0}, "on_each_pair's_order": {"agree": 1, "disagree": 0}, "mean_difference": -0.05, "mean_absolute_difference_as_percent_of_the_mean_size": 0.4, "mean_absolute_difference_in_changes_between_members_as_percent_of_their_mean_size": 3.6}, "PBEsol against r²SCAN": {"on_each_member's_sign": {"agree": 2, "disagree": 0}, "on_each_pair's_order": {"agree": 1, "disagree": 0}, "mean_difference": 1.8, "mean_absolute_difference_as_percent_of_the_mean_size": 14.3, "mean_absolute_difference_in_changes_between_members_as_percent_of_their_mean_size": 14.3}}}, {"quantity": "the fall in the conductivity, as a mean over directions, at 300 K with 1e20 defects per cm³, in per cent", "methods_and_checks": ["Each value is from VASP's force constants in that method, our T-matrix for one defect, and phono3py's Boltzmann equation, with our own sum over the three lowest branches. HSE06 and PBEsol take part of their force constants from r²SCAN, so the three aren't independent. Scattering by free carriers is left out, and for dopants that give them the measured added resistivity is typically four times r²SCAN's. For other impurities r²SCAN's is typically off by a factor of 1.6, either way. Both missed our pass mark of 1.5. Defects nearly always lower the conductivity, so the tally of signs says little here."], "members": [{"member": "a charge of 0", "note": "Our conductivity of pure β-Si3N4 is 1.5 to 2 times the measured one.", "r²SCAN": 70.1, "HSE06": 69.9, "PBEsol": 67.8}, {"member": "a charge of −2", "note": "Our conductivity of pure β-Si3N4 is 1.5 to 2 times the measured one.", "r²SCAN": 74.4, "HSE06": 74.3, "PBEsol": 72.5}], "agreement": {"margin": 1.0, "all methods": {"on_each_member's_sign": {"agree": 2, "disagree": 0}, "on_each_pair's_order": {"agree": 1, "disagree": 0}}, "HSE06 against r²SCAN": {"on_each_member's_sign": {"agree": 2, "disagree": 0}, "on_each_pair's_order": {"agree": 1, "disagree": 0}, "mean_difference": -0.15, "mean_absolute_difference_as_percent_of_the_mean_size": 0.2, "mean_absolute_difference_in_changes_between_members_as_percent_of_their_mean_size": 2.3}, "PBEsol against r²SCAN": {"on_each_member's_sign": {"agree": 2, "disagree": 0}, "on_each_pair's_order": {"agree": 1, "disagree": 0}, "mean_difference": -2.1, "mean_absolute_difference_as_percent_of_the_mean_size": 2.9, "mean_absolute_difference_in_changes_between_members_as_percent_of_their_mean_size": 9.3}}}, {"quantity": "the guest's mean stiffness against being moved alone, as a change in per cent from that of the atom that it replaces", "methods_and_checks": ["Each value is from VASP's force constants in that method, our T-matrix for one defect, and phono3py's Boltzmann equation, with our own sum over the three lowest branches. HSE06 and PBEsol take part of their force constants from r²SCAN, so the three aren't independent. Scattering by free carriers is left out, and for dopants that give them the measured added resistivity is typically four times r²SCAN's. For other impurities r²SCAN's is typically off by a factor of 1.6, either way. Both missed our pass mark of 1.5."], "members": [{"member": "a charge of 0", "note": "Our conductivity of pure β-Si3N4 is 1.5 to 2 times the measured one.", "r²SCAN": -1.0, "HSE06": -1.0, "PBEsol": 0.0}, {"member": "a charge of −2", "note": "Our conductivity of pure β-Si3N4 is 1.5 to 2 times the measured one.", "r²SCAN": -9.0, "HSE06": -10.0, "PBEsol": -10.0}], "agreement": {"margin": 2.0, "all methods": {"on_each_member's_sign": {"agree": 1, "disagree": 0, "too_close_to_tell": 1}, "on_each_pair's_order": {"agree": 1, "disagree": 0}}, "HSE06 against r²SCAN": {"on_each_member's_sign": {"agree": 1, "disagree": 0, "too_close_to_tell": 1}, "on_each_pair's_order": {"agree": 1, "disagree": 0}, "mean_difference": -0.5, "mean_absolute_difference_as_percent_of_the_mean_size": 10.0, "mean_absolute_difference_in_changes_between_members_as_percent_of_their_mean_size": 12.5}, "PBEsol against r²SCAN": {"on_each_member's_sign": {"agree": 1, "disagree": 0, "too_close_to_tell": 1}, "on_each_pair's_order": {"agree": 1, "disagree": 0}, "mean_difference": 0.0, "mean_absolute_difference_as_percent_of_the_mean_size": 20.0, "mean_absolute_difference_in_changes_between_members_as_percent_of_their_mean_size": 25.0}}}]}